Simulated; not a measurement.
{"formula": "Ba4PAt3", "space_group": "Cmmm", "property": "band gap", "method": {"name": "HSE06, without phonons or spin–orbit coupling, but for the values that name the coupling", "program": "dft", "known_error": "In our tests HSE06 closed several narrow gaps, of up to 0.3 eV, and an optical one of 0.75 eV. A zero can also be false where the real crystal has a lower symmetry."}, "notes": ["The calculation keeps the crystal's symmetry, so it could miss a gap that needs orbitals or charges to order, or atoms to pair.", "The remaining notes are on the crystal's structure and ground state.", "Nearly all the compounds of At from which the hull is built are copies of like elements' compounds, so a missing competing phase is likelier than usual.", "Spin–orbit coupling, left out unless a result names it, is strong in At. In our r²SCAN tests it raised four astatides' formation energies by 0.2 eV per At atom, lowered KAtF₄'s by as much, and narrowed the astatides' gaps by up to 0.9 eV."], "values": {"band_gap_eV": 0.0, "band_gap_with_spin_orbit_eV": 0.0}, "structure": {"cell": {"a": 10.144, "b": 14.025, "c": 4.831}, "sites": [["Ba", "4g", 0.2934, 0, 0], ["Ba", "4j", 0, 0.2753, 0.5], ["P", "2c", 0.5, 0, 0.5], ["At", "2d", 0, 0, 0.5], ["At", "4e", 0.25, 0.25, 0]], "relaxed_in": "r²SCAN+rVV10", "starting_structure": "a guess, made by putting other elements into another crystal's structure, with its cell estimated from like compounds, by learned potentials and a fit to DFT's volumes"}, "ground_state": {"method": "r²SCAN+rVV10", "program": "dft", "energy_above_hull_meV_per_atom": 12, "band_gap_eV": 0.0, "band_gap_with_spin_orbit_eV": 0.0, "magnetic_order": "none"}, "notes_on_the_results": {"notes": ["When HSE06 is made self-consistent with spin–orbit coupling, there is still no gap."]}, "run_times": {"this_property": ["HSE06 single point with band energies (8 atoms, 54 k-points, bands at 7 k-points): 54 s on 16 vCPUs (Intel Xeon).", "r²SCAN+SOC single point with band energies (8 atoms, 105 k-points, with a search for the band edges over many further k-points): 7.5 min on 16 vCPUs (Intel Xeon).", "HSE06+SOC single point with band energies (8 atoms, 54 k-points, bands at 1 k-point): 14 min on 32 vCPUs (Intel Xeon).", "r²SCAN single point, 2 runs (8 atoms): 13 s (32 k-points) and 47 s (250 k-points) on 4 vCPUs (Intel Xeon).", "r²SCAN single point with band energies (8 atoms, 120 k-points, bands at 124 k-points): 18 s on 16 vCPUs (Intel Xeon).", "Together these used 9.9 vCPU-hours."]}}